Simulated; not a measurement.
{"formula": "CsLaTeBr2", "space_group": "Cmcm", "property": "spin–orbit splittings at the band edges", "method": {"name": "r²SCAN with spin–orbit coupling", "program": "dft", "known_error": "In our tests on 11 semiconductors with no atom heavier than tellurium, r²SCAN's split-off energies were typically 5% under the measured ones (in Carrier and Wei, arXiv:cond-mat/0403409), while its gaps are usually too narrow, and its spin splittings have had only one test against measurement (Sakano et al., arXiv:1205.3005)."}, "notes": ["The bands, and so the gap, were made self-consistent with spin–orbit coupling, with no atom moved.", "The crystal has an inversion, which with time reversal keeps every level twofold, so no band's spins are split.", "Coordinates of k are in the reciprocal axes of the conventional cell.", "The remaining notes are on the crystal's structure and ground state.", "The gap in r²SCAN+rVV10 is typically 20 to 30% too narrow, by our tests.", "With spin–orbit coupling a gap in r²SCAN+rVV10 is usually too narrow, so it needn't be nearer the real one than the gap without."], "values": {"r²SCAN_gap_without_the_coupling_eV": 1.48, "r²SCAN_gap_with_the_coupling_eV": 1.33, "valence_top_at": "Γ", "conduction_bottom_at": "zone-boundary point k = (0, 1, 0)", "valence_spin_splitting_meV": 0, "valence_spin_splitting_coefficient_α_eV_Å": 0, "conduction_spin_splitting_meV": 0, "conduction_spin_splitting_coefficient_α_eV_Å": 0}, "structure": {"cell": {"a": 4.606, "b": 19.651, "c": 9.191}, "sites": [["Cs", "4c", 0, 0.291, 0.25], ["La", "4a", 0, 0, 0], ["Te", "4c", 0, 0.4939, 0.25], ["Br", "8f", 0, 0.1477, 0.014]], "relaxed_in": "r²SCAN+rVV10", "starting_structure": "a calculated one from the Alexandria database"}, "ground_state": {"method": "r²SCAN+rVV10", "program": "dft", "energy_above_hull_meV_per_atom": 87, "magnetic_order": "none"}, "notes_on_the_results": {"notes": ["Without the coupling, neither edge is a threefold level that lies clear of the other bands, so no split-off energy is given."]}, "run_times": {"this_property": ["r²SCAN single point, 2 runs (10 atoms): 7 s (24 k-points) and 24 s (108 k-points) on 4 vCPUs (Intel Xeon).", "r²SCAN single point with band energies, 3 runs (10 atoms, 24 k-points): from 13 s (bands at 18 k-points) to 23 s (bands at 49 k-points) on 4 vCPUs (Intel Xeon), summing to 49 s.", "r²SCAN+SOC single point with band energies (10 atoms, 24 k-points, with a search for the band edges over many further k-points): 7 s on 16 vCPUs (AMD EPYC).", "Together these used 7.2 vCPU-minutes."]}}